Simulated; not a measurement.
{"formula": "Mg3PtIn", "space_group": "C2/m", "property": "optical response and colour of a metal", "method": {"name": "r²SCAN", "program": "dft", "known_error": "In our tests on 21 metals, its reflectance near 633 nm missed the measured one by 4 percentage points in the median, but by 19 to 28 in copper, TiN and AuAl₂, and in an earlier test by 38 in VN."}, "notes": ["The spectrum is that of independent particles, without local fields or spin–orbit coupling. The free electrons' damping isn't calculated, but taken as 0.1 eV. The transitions between bands are smeared by 0.1 eV, and their lifetimes, which would smooth peaks and dips, are left out.", "A reflectance is a flat surface's at normal incidence, and the colour is that of its mirror reflection in daylight. They and ε are means over polarisations. The film is free-standing and has that mean ε, and the sunlight is AM1.5G. The sphere is far smaller than the wavelength, and a value for a range is a mean over photon energy.", "The lowest plasmon is taken as the first energy at which ε₁ rises through zero with an ε₂ under 2, or under 5 if that zero is sharp. The strongest peak of energy loss can lie far higher. Over 8 eV ε₁ often grazes zero, so the plasmon can be many eV wide, and another zero could have counted. Its energy hasn't been tested against measurement."], "values": {"unscreened_plasma_energy_of_free_electrons_eV": 4.94, "least_unscreened_plasma_energy_over_polarisations_eV": 4.22, "polarisation_of_plasmon_and_onset": "in the direction in which the crystal conducts best", "lowest_plasmon_eV": 11.71, "interband_onset_eV": null, "reflectance_percent": {"450 nm": 67, "550 nm": 64, "633 nm": 64, "650 nm": 64}, "permittivity_at_633_nm": {"ε1": -11, "ε2": 21}, "interband_ε2": {"0.5 eV": 72, "0.75 eV": 50, "1 eV": 40, "1.25 eV": 40, "1.5 eV": 27, "2 eV": 20, "3 eV": 10, "5 eV": 3.7}, "plasmonic_quality_−ε1/ε2_at_633_nm": 0.51, "colour_CIELAB": {"L*": 84, "a*": 0, "b*": -2, "C*": 2}, "sunlight_absorbed_by_an_opaque_piece_percent": 32, "daylight_through_a_10_nm_film_percent": 22, "width_of_hyperbolic_range_eV": 0.0, "absorption_of_a_small_sphere_in_water_um2_per_um3": {"400 to 700 nm": 14, "700 to 1350 nm": 4.5}, "mean_interband_ε2_from_800_to_2500_nm": 44}, "structure": {"cell": {"a": 10.078, "b": 4.564, "c": 8.887, "beta": 92.44}, "sites": [["Mg", "4i", 0.0941, 0, 0.362], ["Mg", "4i", 0.1278, 0, 0.8947], ["Mg", "4i", 0.3865, 0, 0.3649], ["Pt", "4i", 0.2445, 0, 0.6184], ["In", "4i", 0.4113, 0, 0.8704]], "relaxed_in": "r²SCAN", "starting_structure": "a calculated one from the Alexandria database"}, "ground_state": {"method": "r²SCAN", "program": "dft", "energy_above_hull_meV_per_atom": 68, "magnetic_order": "none"}, "notes_on_the_results": {"notes": ["The free electrons' plasma energy is 4.94 eV (5.3 along b, 5.2 at 26° from c and 4.2 at 23° from a). The plasmon is given for light polarised in the direction in which the crystal conducts best. With the transitions between bands, the lowest plasmon lies at 11.71 eV, where that polarisation's ε₁ rises through zero and ε₂, with the free electrons' part, is 0.75.", "For light polarised in the direction in which the crystal conducts best, the ε₂ of the transitions between bands is already over 1 at 0.3 eV, the lowest energy that is looked at, so no onset is given. A clear window, in which it stays under 1 just above the plasmon, is looked for only where the plasmon lies under 5 eV.", "At 633 nm, by axis, ε is −25 + 22i at 43° from c, −5.5 + 22i at 40° from a and −1.1 + 18i along b. Depending on the polarisation, the reflectance runs from 53 to 78%, a contrast of 25 points.", "The absorption of a small sphere of it in water has no strong, clear peak between 0.5 and 5 eV, but rises to 146 μm² per μm³ by 5 eV. The sphere's plasmon needs ε₁ near −3.5 and a small ε₂.", "From 1.02 eV to 1.13 eV, ε₁ is negative for one polarisation and positive for another. But to count as hyperbolic it has to be larger in size than ε₂ in both, and no such range is 0.05 eV wide. Within that stretch it comes nearest at 1.08 eV, where ε is −21 + 30i along b and 1.8 + 45i at 4° from a."]}, "run_times": {"this_property": ["r²SCAN single point with independent-particle optics (10 atoms, 300 k-points, 131 bands, k·p interpolation between the k-points): 53 s on 16 vCPUs (Intel Xeon)."]}}